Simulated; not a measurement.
{"formula": "RbMgTiF6", "space_group": "Imma", "property": "orbital make-up of the electronic states", "method": {"name": "r²SCAN+U (U = 1.4 eV on Ti), with Löwdin's projections of the states", "program": "our DFT code", "known_error": "In our tests on eleven compounds of Cr to Ni, VASP's U, which acts on other orbitals than our DFT code's, gave the d states 1 to 9 points more of the valence edge, in one made the lowest empty state another band's, and moved the d states' centre up by up to 0.4 eV and the anion's p down by up to 0.6 in the five where those were compared, while another choice of orbitals often changes a share by 10 to 60% of itself."}, "notes": ["Our DFT code projects the states on free atoms' orbitals, made orthogonal by Löwdin's method, and our own script averages over energy, so counts and shares are approximate.", "A shell's centre is the mean energy of the middle 80% of its filled states, over all its element's atoms, and its marks are the means around their 10% and 90% points. Its count includes its share of the bonds, so a formally empty shell has one too.", "What a shell has below the lowest energy that is counted, as in the 2s bands of N, O and F, is left out, so its count can be short.", "Energies are from the valence-band top, and states are counted down to −12 eV, or −17 for Rb 4p. A shell may have gaps between its marks, so its centre is a mean and needn't be a level. Weight in a distant band can pull a mark far out, and the centre too.", "The U lowers the filled states of the shell that it acts on and raises the empty ones, so these figures depend on its size.", "The shares of the highest filled and the lowest empty state are means over any states that are degenerate with them. Those within 0.3 eV can differ, since a flatter band nearby can outweigh that state.", "The rest of the states lies in shells that aren't named, such as most elements' outer s, or in no orbital, as between the atoms. Most metals' empty p shells aren't projected on, so their neighbours' counts and shares take in part of that weight.", "These states are calculated without spin–orbit coupling, which would split Rb 4p.", "The remaining notes are on the crystal's structure and ground state.", "In our tests on five chlorides and bromides, the gap in r²SCAN with a U was up to 1.5 eV too narrow. We have tested no fluoride, whose gap may be several eV too narrow.", "r²SCAN+U can choose the wrong magnetic order, or give one to a crystal that really has none.", "A U can give moments to a compound with one d electron that really has none, as it does the metal SrVO₃, and VO₂, whose ions really pair."], "caution": "The crystal's structure or ground state is in some doubt; see the notes after the results.", "values": {"filled_shells": {"Rb 4p": {"electrons_per_atom": 6.0, "centre_eV": -11.29, "lower_mark_eV": -11.4, "upper_mark_eV": -11.2}, "Ti 3d": {"electrons_per_atom": 1.9, "centre_eV": -3.64, "lower_mark_eV": -7.1, "upper_mark_eV": 0.0}, "F 2p": {"electrons_per_atom": 5.7, "centre_eV": -5.54, "lower_mark_eV": -6.9, "upper_mark_eV": -4.3}}, "shares_within_0.3_eV_of_the_valence_band_top_percent": {"Ti 3d": 85, "F 2p": 13, "the rest": 2}, "shares_within_0.3_eV_of_the_conduction_band_bottom_percent": {"Ti 3d": 89, "F 2p": 9, "the rest": 3}, "shares_of_the_highest_filled_state_percent": {"Ti 3d": 84, "F 2p": 15, "the rest": 2}, "shares_of_the_lowest_empty_state_percent": {"Ti 3d": 93, "F 2p": 6, "the rest": 1}, "other_spins_edge_below_the_valence_band_top_eV": 3.88, "other_spins_edge_above_the_conduction_band_bottom_eV": 0.63, "top_and_bottom_have_opposite_spins": false}, "structure": {"cell": {"a": 7.286, "b": 7.382, "c": 10.301}, "sites": [["Rb", "4e", 0, 0.25, 0.5968], ["Mg", "4c", 0.25, 0.25, 0.25], ["Ti", "4a", 0, 0, 0], ["F", "4e", 0, 0.25, 0.3123], ["F", "4e", 0, 0.25, 0.9204], ["F", "16j", 0.1994, 0.0571, 0.1198]], "relaxed_in": "r²SCAN+U (U = 1.4 eV on Ti)", "starting_structure": "a calculated one from the Alexandria database"}, "ground_state": {"method": "r²SCAN+U", "program": "our DFT code", "energy_above_hull_meV_per_atom": 13, "magnetic_order": "ferromagnetic", "kind_of_order_is_decided_in_this_method": false}, "notes_on_the_results": {"notes": ["The highest energy at which Rb 4p holds most of the states is −11.17 eV, and the next band begins 3.60 eV above that.", "The remaining notes are on the crystal's structure and ground state.", "The magnetic order is undecided, since the lowest states are too close to rank with confidence.", "The electrons with a U may settle in several states, and this is the lowest that a search found in this cell."]}, "run_times": {"this_property": ["Our DFT code, r²SCAN+U single point with density of states (18 atoms, 5×5×5 k-mesh, 10×10×10 k-mesh for the density of states, spin-polarised): 85 s on 16 vCPUs (Intel Xeon)."]}}